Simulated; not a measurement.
{"formula": "RhPtIn", "space_group": "P6_3/mmc", "property": "Bader charges", "method": {"name": "r²SCAN, with Bader's analysis of the density", "program": "our DFT code", "known_error": "In our tests on over 100 crystals, our DFT code's and VASP's mean charges of an element differed by 0.01 e in the median, and by about 0.3 e at most, in perchlorates, where our DFT code's match a calculation with all the electrons."}, "notes": ["A Bader charge is not an oxidation state: in a salt it's usually smaller, and in an alloy it also counts how the atoms share the space.", "Our own script averages the atoms' charges, and gives any maximum of the density on a bond between two like atoms of a non-metal or metalloid to those atoms.", "Electrons between the atoms, as in an electride, count as an atom's unless the density has a maximum there.", "The values leave out spin–orbit coupling."], "values": {"mean_charges_e": {"Rh": -0.35, "Pt": -0.53, "In": 0.88}, "mean_basin_volumes_Å3": {"Rh": 16.4, "Pt": 18.5, "In": 13.9}}, "structure": {"cell": {"a": 4.546, "c": 5.448}, "sites": [["Rh", "2c", "1/3", "2/3", 0.25], ["Pt", "2a", 0, 0, 0], ["In", "2d", "1/3", "2/3", 0.75]], "relaxed_in": "r²SCAN", "starting_structure": "a calculated one from the Alexandria database"}, "ground_state": {"method": "r²SCAN", "program": "our DFT code", "energy_above_hull_meV_per_atom": 105, "magnetic_order": "none"}, "run_times": {"this_property": ["Our DFT code, r²SCAN single point with Bader charges (6 atoms, 1,089 k-points): 12 s on 4 vCPUs (AMD EPYC)."]}}